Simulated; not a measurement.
{"formula": "LiCrGe2O6", "space_group": "P2_1/c", "property": "the elastic constants, and the bulk, shear and Young's moduli", "method": {"name": "small strains, starting from the crystal as relaxed in PBE+D3", "program": "our DFT code", "run_in": "PBE+D3", "as_run": ["Our DFT code strained the relaxed crystal, in PBE+D3."], "in_general": "The cell is strained slightly along each independent direction, its atoms are relaxed, and the elastic constants are read from the stresses, in the ground state's own method and magnetic order. The moduli are Hill's means for a dense polycrystal at 0 K. They say how a perfect crystal gives at first, and nothing of when it yields or breaks. Our DFT code, VASP or ABINIT gives the forces and stresses, and our own scripts fit the constants to them. Outside our DFT code they also relax the atoms, and they correct VASP's stress for its cutoff."}, "notes": ["Our DFT code strained the relaxed crystal, in PBE+D3."], "structure": {"cell": {"a": 9.613, "b": 8.724, "c": 5.344, "beta": 103.03}, "sites": [["Li", "4e", 0.2425, 0.0119, 0.4586], ["Cr", "4e", 0.2484, 0.6601, 0.4561], ["Ge", "4e", 0.0547, 0.1579, 0.8289], ["Ge", "4e", 0.4537, 0.1548, 0.2254], ["O", "4e", 0.1136, 0.1826, 0.1682], ["O", "4e", 0.1337, 0.5059, 0.239], ["O", "4e", 0.1365, 0.6664, 0.7378], ["O", "4e", 0.3562, 0.6646, 0.1781], ["O", "4e", 0.3811, 0.204, 0.4945], ["O", "4e", 0.3867, 0.5293, 0.666]], "relaxed_in": "PBE+D3", "starting_structure": "a measured one from the Crystallography Open Database"}, "values": {"bulk_modulus_in_GPa": 105, "shear_modulus_in_GPa": 57, "Young's_modulus_in_GPa": 145}, "notes_on_the_results": {"notes": ["Elastic constants in GPa (atoms relaxed under strains of about 1%, x along a and y in the plane of a and b): C₁₁ = 192, C₁₂ = 82.6, C₁₃ = 70.1, C₂₂ = 169, C₂₃ = 61.3, C₃₃ = 164, C₄₄ = 56.0, C₅₅ = 65.7, C₆₆ = 63.2, C₁₅ = 8.5, C₂₅ = 2.6, C₃₅ = −5.6, C₄₆ = 4.7.", "A polycrystal, by Hill's mean: bulk modulus 105 GPa, shear modulus 57.1 GPa, Young's modulus 145 GPa, Poisson's ratio 0.27."]}, "run_times": {"this_calculation": ["Our DFT code, PBE+D3 relaxation in a fixed cell for the elastic constants, 9 runs (40 atoms, 54 k-points, spin-polarised): from 41 s (2 steps) to 3.9 min (6 steps) on 16 vCPUs, summing to 26 min."]}}